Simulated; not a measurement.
{"formula": "BaMgAl3", "space_group": "I-4m2", "property": "optical response and colour of a metal", "method": {"name": "r²SCAN", "program": "dft", "known_error": "In our tests on 21 metals, its reflectance near 633 nm missed the measured one by 4 percentage points in the median, but by 19 to 28 in copper, TiN and AuAl₂, and in an earlier test by 38 in VN."}, "notes": ["The spectrum is that of independent particles, without local fields or spin–orbit coupling. The free electrons' damping isn't calculated, but taken as 0.1 eV. The transitions between bands are smeared by 0.1 eV, and their lifetimes, which would smooth peaks and dips, are left out.", "A reflectance is a flat surface's at normal incidence, and the colour is that of its mirror reflection in daylight. They and ε are means over polarisations. The film is free-standing and has that mean ε, and the sunlight is AM1.5G. The sphere is far smaller than the wavelength, and a value for a range is a mean over photon energy.", "The lowest plasmon is taken as the first energy at which ε₁ rises through zero with an ε₂ under 2, or under 5 if that zero is sharp. The strongest peak of energy loss can lie far higher. Over 8 eV ε₁ often grazes zero, so the plasmon can be many eV wide, and another zero could have counted. Its energy hasn't been tested against measurement."], "values": {"unscreened_plasma_energy_of_free_electrons_eV": 3.86, "least_unscreened_plasma_energy_over_polarisations_eV": 2.83, "polarisation_of_plasmon_and_onset": "across c", "lowest_plasmon_eV": 11.34, "interband_onset_eV": null, "reflectance_percent": {"450 nm": 60, "550 nm": 56, "633 nm": 55, "650 nm": 55}, "permittivity_at_633_nm": {"ε1": 3.1, "ε2": 25}, "interband_ε2": {"0.5 eV": 28, "0.75 eV": 31, "1 eV": 27, "1.25 eV": 24, "1.5 eV": 22, "2 eV": 24, "3 eV": 18, "5 eV": 3.6}, "colour_CIELAB": {"L*": 79, "a*": 2, "b*": -4, "C*": 4}, "sunlight_absorbed_by_an_opaque_piece_percent": 43, "daylight_through_a_10_nm_film_percent": 19, "width_of_hyperbolic_range_eV": 0.0, "absorption_of_a_small_sphere_in_water_um2_per_um3": {"400 to 700 nm": 12, "700 to 1350 nm": 5.4}, "mean_interband_ε2_from_800_to_2500_nm": 27}, "structure": {"cell": {"a": 4.623, "c": 11.799}, "sites": [["Ba", "2a", 0, 0, 0], ["Mg", "2c", 0, 0.5, 0.25], ["Al", "2d", 0, 0.5, 0.75], ["Al", "4e", 0, 0, 0.3858]], "relaxed_in": "r²SCAN", "starting_structure": "a calculated one from the Open Quantum Materials Database"}, "ground_state": {"method": "r²SCAN", "program": "dft", "energy_above_hull_meV_per_atom": 7, "magnetic_order": "none"}, "notes_on_the_results": {"notes": ["The free electrons' plasma energy is 3.86 eV (4.3 across c and 2.8 along c). The plasmon is given for light polarised across c, where the crystal conducts best. That polarisation's ε₁ first rises through zero at 1.03 eV, but with an ε₂ of 22 that is too damped to count as a plasmon. The lowest zero that is sharp, or has little loss, is the plasmon at 11.34 eV.", "Up to 8 eV, the mean ε₂ of the transitions between bands has a local peak of 35 at 0.6 eV. For light polarised across c, the ε₂ of the transitions between bands is already over 1 at 0.3 eV, the lowest energy that is looked at, so no onset is given. A clear window, in which it stays under 1 just above the plasmon, is looked for only where the plasmon lies under 5 eV.", "At 633 nm, by axis, ε is 4.8 + 26i across c and −0.12 + 22i along c.", "The absorption of a small sphere of it in water has no strong, clear peak between 0.5 and 5 eV, but rises to 128 μm² per μm³ by 5 eV. The sphere's plasmon needs ε₁ near −3.5 and a small ε₂.", "From 0.35 eV to 1.02 eV, ε₁ is negative for one polarisation and positive for another, and that is the widest of several such stretches. But to count as hyperbolic it has to be larger in size than ε₂ in both, and no such range is 0.05 eV wide. Within that stretch it comes nearest at 0.45 eV, where ε is −44 + 41i across c and 26 + 35i along c."]}, "run_times": {"this_property": ["r²SCAN single point with independent-particle optics (5 atoms, 512 k-points, 56 bands, k·p interpolation between the k-points): 41 s on 4 vCPUs (AMD EPYC)."]}}